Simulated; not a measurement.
{"formula": "YCoIn4", "space_group": "Pmma", "property": "electric field gradients and quadrupole couplings", "method": {"name": "r²SCAN", "program": "dft", "known_error": "In our tests on 74 crystals, none a known magnet or with a U, 83 quadrupole couplings lay typically 10% from the measured ones, but small ones can be far off, and in four salts with nearly degenerate d orbitals Fe's Mössbauer splittings were mostly 1.6 to 3 times too large."}, "notes": ["The gradients are for atoms at rest. Vzz is the tensor's principal value of largest size. A coupling is the size of eQVzz/h, for the isotope's tabulated quadrupole moment Q (Stone, IAEA, INDC(NDS)-0833, 2021). A site's number counts its element's sites in the structure's order.", "Spin–orbit coupling is left out, which can move the gradients at and beside In. In our tests it moved some heavy elements' by next to nothing, and Bi's in Bi₂Se₃ by over half.", "The gradients are those of the magnetic state, whose order, uneven filling of the orbitals or slight distortion can give a site a gradient or an asymmetry that the structure's symmetry forbids. Where it makes a site's atoms differ, the largest is given. An NQR line leaves out the hyperfine field of that order, which would split it.", "The remaining notes are on the crystal's structure and ground state.", "r²SCAN puts the magnetic metals Cr, Fe and Co too low in energy beside many of their compounds, so one that has been made can seem unstable, most of all where that element is among its competing phases."], "caution": "Some of these results are doubtful; see the notes after them.", "values": {"sites": {"Y": {"Vzz_1e21_V_per_m2": 5.58, "asymmetry": 0.63}, "Co": {"Vzz_1e21_V_per_m2": -1.72, "asymmetry": 0.29, "isotope": "59Co", "quadrupole_coupling_size_MHz": 17.5, "highest_NQR_line_MHz": 3.72}, "In1": {"Vzz_1e21_V_per_m2": -19.5, "asymmetry": 0.03, "Vzz_axis": "towards a neighbouring Co", "isotope": "115In", "quadrupole_coupling_size_MHz": 365, "highest_NQR_line_MHz": 60.8}, "In2": {"Vzz_1e21_V_per_m2": 8.47, "asymmetry": 0.2, "Vzz_axis": "along a", "isotope": "115In", "quadrupole_coupling_size_MHz": 158, "highest_NQR_line_MHz": 26.3}, "In3": {"Vzz_1e21_V_per_m2": 7.97, "asymmetry": 1.0, "isotope": "115In", "quadrupole_coupling_size_MHz": 149, "highest_NQR_line_MHz": 22.7}}}, "structure": {"cell": {"a": 8.438, "b": 4.257, "c": 7.229}, "sites": [["Y", "2e", 0.25, 0, 0.3953], ["Co", "2e", 0.25, 0, 0.8027], ["In", "2a", 0, 0, 0], ["In", "2f", 0.25, 0.5, 0.0644], ["In", "4j", 0.0705, 0.5, 0.6829]], "relaxed_in": "r²SCAN", "starting_structure": "a calculated one from the Alexandria database"}, "ground_state": {"method": "r²SCAN", "program": "dft", "energy_above_hull_meV_per_atom": 104, "magnetic_order": "antiferromagnetic"}, "notes_on_the_results": {"notes": ["By Löwdin's projections, In1's p orbital along the axis of Vzz holds 0.82 electrons, and the two across it 0.65 each on average; In2's p orbital along the axis of Vzz holds 0.64 electrons, and the two across it 0.77 each on average; In3's p orbital along the axis of Vzz holds 0.69 electrons, and the two across it 0.79 each on average. These counts move charge from anions to cations, so they compare only between sites with like neighbours, and to about 0.03 electron. In our tests an imbalance of under 0.2 electron followed the gradient poorly.", "At Y and Co, a coarser mesh of k-points may change the gradient by up to a quarter, or by 0.04 × 10²¹ V/m² where it is small.", "Where the asymmetry is near 1, Vzz's sign and axis say little.", "The remaining notes are on the crystal's structure and ground state.", "Only some starts reach its moments, and DFT often gives such a metal moments that the real one lacks, so this one's may not be real."]}, "run_times": {"this_property": ["r²SCAN single point with electric field gradients, 2 runs (24 atoms, spin-polarised): 96 s (180 k-points) and 2.7 min (360 k-points) on 16 vCPUs (Intel Xeon).", "r²SCAN single point (24 atoms, 180 k-points, spin-polarised): 89 s on 16 vCPUs (Intel Xeon).", "Together these used 92 vCPU-minutes."]}}